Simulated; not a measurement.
{"subject": "A step of wet etching: the Ga–N bond of GaCl₂(H₂O)–NHGa(OH)₂(H₂O), attacked in water by HF, with 3 further water molecules", "context": "The cluster is a free molecule that stands for one site of GaN, with no lattice to hold it. A metal starts with at most four neighbours here, fewer than it has in many solids, and so may react far more easily than its film. Its levels include its uptake of water, which is taken to be fast, so they aren't like for like with a nonmetal's. It can take up only the case's own few waters, which it shares with any second metal, so it may still have too few. The etchant is met in dilute HF. Clusters and etchants are crossed systematically, so this needn't be a workable etch, and one step's rate isn't a film's etch rate.", "cluster_smiles": "[OH][Ga]([OH])(<-[OH2])[NH:2][Ga:1](<-[OH2])([Cl])[Cl]", "etchant_smiles": "[FH:3]", "numbered_atoms": "1 is the centre, 2 leaves it, and 3 or an atom like it attacks. Protons on N, O, S and halogens are free to move, so the names are of the starting forms.", "total_charge": 0, "method": {"search": "A learned potential (OrbMol-v2), with a correction for the solvent that we fitted to DFT, searched at random for the complexes, intermediates and saddles, with protons passing directly or by way of the other molecules. It kept only paths on which the named etchant breaks the named bond, though a water may bind the centre too, and which leave the cluster's other bonds whole. So an attack by another of the molecules, on another bond or on a capping group may be faster. It also left out structures with a further bridge to a metal, which can be much lower. Most of that search ran on a quicker network that we taught to copy the potential, which then refined the lowest. A second search tried more of the waters on each metal, and other ways of sharing them and their protons, at the minima and saddles of the likelier paths, and a third did so again at those that then seemed to decide the barrier. DFT converged those that seemed clearly lower, and ωB97M-V chose among them. B3LYP-D4 binds each of a metal's ligands about 10 kJ/mol more weakly than ωB97M-V. That, and its liking for H₃O⁺, were then allowed for in choosing those forms, the paths and the side wells. All structures are closed shells, so no path by way of radicals, or of the solid's own electrons and holes, was searched.", "structures_and_vibrations": "B3LYP-D4 in PySCF, in a C-PCM continuum of water with SMD's radii (but at least 2 Å for metals), then converged the lowest candidates, followed each saddle downhill to both its ends by relaxations in short steps, and gave the vibrations, by differences of its forces. Its basis is def2-SVP on H to F, and def2-TZVP on heavier atoms without the main groups' f functions, with diffuse functions on N, chalcogens and halogens. Every structure, vibration and energy here is from DFT or beyond. ", "energies": "Final energies are single points by PySCF, in the def2-TZVPD basis with density fitting, in SMD's continuum of water at 25 °C, with SMD18's radii for Br and I and at least 2 Å for each metal. Elements past Kr have def2's scalar-relativistic core potentials, and there is no other relativity, no spin–orbit coupling and no counterpoise correction. The second continuum is C-PCM, with 1.2 times the van der Waals radii (1.32 Å for H, and at least 2.4 Å for metals) and no surface tensions. The values in a vacuum are on the same structures. There most ions with two or more negative charges don't bind their last electrons, which only the basis holds in. CCSD(T) is a composite estimate of its basis limit in a vacuum, with ωB97M-V's solvation energy added: Hartree–Fock in quadruple zeta, MP2's correlation extrapolated from triple and quadruple zeta (both by PySCF), and Psi4's DLPNO-CCSD(T) less its local MP2 in triple zeta, with its normal cut-offs, but for a tight one on pairs and looser ones on triples. The bases are jun-cc-pV(n+d)Z for H, B to F and Al to Cl, cc-pwCVnZ for the d block, and aug-cc-pwCVnZ less its highest diffuse shell for the heavier p block, with core potentials from Cu on. The d block's outer cores and the heavier p block's d shells are correlated, and other cores are frozen. On 14 small reactions of ours, the local approximation was 0.014 eV (0.6% of their mean size) from canonical CCSD(T) on average, and at most 0.04 eV (3%), and bound every complex a little too weakly.", "charges_and_bond_orders": "Charges, Wiberg's bond orders (both in intrinsic atomic orbitals) and frontier levels are ωB97M-V's in SMD. Atoms are numbered by their lines in that point's own structure, and angles are in degrees.", "free_energies": "A free energy adds to each method's energy the zero-point and thermal terms of a rigid rotor and harmonic oscillator, with Grimme's free-rotor entropy for soft modes, at 1 mol/L. Each state is the lowest arrangement that was found for it, with no symmetry number or entropy of conformers, so values are for one bond. Changes of conformer and of hydrogen bonds, the moves of protons away from an intermediate's centre or within the reactants' and products' complexes, and a metal's uptake of water are all taken to be fast.", "barriers_and_rates": "The barrier is the largest rise in free energy along the path, from the separate reactants, their complex, or any intermediate that is reached before that rise's top. B3LYP-D4, with estimated thermal terms, judges which minima off the path are so reached. But where such a minimum seemed deep enough to raise the barrier, and its way in lay within about 30 kJ/mol of that top, ωB97M-V at 25 °C settles it for all methods. Every method's barrier is along the path that is lowest by ωB97M-V, which needn't be its own lowest. Rates are Eyring's, with no tunnelling or recrossing. The continuum is that of pure water at 25 °C at every temperature, which is a rough stand-in for a hot or concentrated bath, and its own entropy is counted in the energy. Bringing molecules together costs a gas's entropy here, so a barrier from the separate reactants probably grows too fast with temperature, by roughly 15 kJ/mol in 100 K, and these rates give no reliable activation energy."}, "known_errors": "These calculations missed their check against measurements, in every method. On 31 measured rates of molecules in water, ωB97M-V's barriers are 13 kJ/mol (17%) off on average, which is over a hundredfold in rate. It orders 49 of 53 clearly different pairs of molecules' rates rightly, but its differences are about as far off as the measured ones are large. Against 19 etch rates of Si, Ge and their compounds, each taken as one site's barrier, it's 27 kJ/mol (30%) off, and orders only 16 of 21 clear pairs rightly, so it doesn't predict selectivities. Its 22 activation energies are 30 kJ/mol (51%) too low on average. No molecule tested an oxidation, fluoride's attack on Si, or any bond of Si or Ge but Si–O, and nothing tested HfO₂, ZrO₂, a low-k film or any III–V compound but AlN. For metals, ωB97M-V's barriers are 15 kJ/mol (29%) too low on average for eight exchanges on dissolved Al and Ga. Against nine etch rates of metals' oxides they are 44 (54%) too low, and order only 8 of 14 clear pairs rightly. In our own tests, three new searches in place of the one, with an earlier and less thorough way of following them up, moved 102 barriers by 4 kJ/mol (6%) on average, 13 of them by over 10, and by at most 26. Converging and vibrating the structures again in a triple-zeta basis on every atom moved 21 smaller cases' barriers by 1.2 kJ/mol (1.4%) on average, and by at most 4. The forces leave out the grid's response. Adding it, on a finer grid, moved 34 structures' free energies by 0.3 kJ/mol on average (0.4% of a typical barrier), and by at most 3.", "separate_reactants": {"about": "The zero of every level is the cluster alone at 1 mol/L, and the etchant together with its waters at 1 mol/L, each in the continuum. The cluster's form has NH₂(Ga)(Ga) and OH(Ga) in place of the named form's NH(Ga)(Ga) and OH₂(Ga), since none was found that is clearly lower by ωB97M-V. Its metal has taken up no more water there, so the other levels include any that it then binds.", "cluster": {"centre": "Ga6", "centre's_charge": 1.06, "centre's_neighbours": [{"atoms": "Ga6–N5", "group": "NH₂(Ga), which leaves", "length_ang": 1.967, "bond_order": 0.54, "charge": -0.95, "hydrogen_bonds_accepted": 0}, {"atoms": "Ga6–O7", "group": "OH", "length_ang": 1.862, "bond_order": 0.61, "charge": -0.86, "hydrogen_bonds_accepted": 1, "angle_from_the_leaving_atom": 102}, {"atoms": "Ga6–Cl8", "group": "Cl", "length_ang": 2.211, "bond_order": 0.84, "charge": -0.42, "hydrogen_bonds_accepted": 0, "angle_from_the_leaving_atom": 110}, {"atoms": "Ga6–Cl9", "group": "Cl", "length_ang": 2.213, "bond_order": 0.82, "charge": -0.42, "hydrogen_bonds_accepted": 0, "angle_from_the_leaving_atom": 109}], "highest_filled_eV": -10.791, "lowest_empty_eV": 0.265}, "etchant_with_its_waters": {"molecules": "HF + 3 H₂O", "highest_filled_eV": -11.694}}, "mechanism": "binding first: the metal takes a new group, beside its waters or in place of one, and the bond breaks afterwards", "lowest_path_found": [{"point": "the reactants' complex", "molecules": "Ga₂H₉NO₅Cl₂ + HF + 2 H₂O", "free_energy_at_25_C_kJ_per_mol": {"ωB97M-V": -5.5, "PBE0-D3(BJ)": -3.8, "r²SCAN-D4": -12.7, "LC-ωPBE-D3(BJ)": -2.8, "ωB97M-V in C-PCM": -4.0}, "energy_without_thermal_terms_by_ωB97M-V_kJ_per_mol": -64.1, "centre": "Ga6", "centre's_charge": 1.05, "centre's_neighbours": [{"atoms": "Ga6–N5", "group": "NH₂(Ga), which leaves", "length_ang": 1.964, "bond_order": 0.53, "charge": -0.95, "hydrogen_bonds_accepted": 0}, {"atoms": "Ga6–O7", "group": "OH", "length_ang": 1.849, "bond_order": 0.64, "charge": -0.88, "hydrogen_bonds_accepted": 1, "angle_from_the_leaving_atom": 110}, {"atoms": "Ga6–Cl8", "group": "Cl", "length_ang": 2.213, "bond_order": 0.83, "charge": -0.42, "hydrogen_bonds_accepted": 0, "angle_from_the_leaving_atom": 109}, {"atoms": "Ga6–Cl9", "group": "Cl", "length_ang": 2.231, "bond_order": 0.79, "charge": -0.42, "hydrogen_bonds_accepted": 1, "angle_from_the_leaving_atom": 108}]}, {"point": "saddle 1", "what": "Between the two ends of its descents, Ga6–F10 forms.", "unstable_mode_per_cm": "92i", "that_mode_mostly_changes": ["Ga6–F10"], "free_energy_at_25_C_kJ_per_mol": {"ωB97M-V": 15.4, "PBE0-D3(BJ)": 24.6, "r²SCAN-D4": 7.6, "LC-ωPBE-D3(BJ)": 24.9, "ωB97M-V in C-PCM": 18.7}, "energy_without_thermal_terms_by_ωB97M-V_kJ_per_mol": -63.0, "centre": "Ga6", "centre's_charge": 1.02, "centre's_neighbours": [{"atoms": "Ga6–N5", "group": "NH₂(Ga), which leaves", "length_ang": 1.985, "bond_order": 0.52, "charge": -0.94, "hydrogen_bonds_accepted": 0}, {"atoms": "Ga6–O7", "group": "OH", "length_ang": 1.855, "bond_order": 0.64, "charge": -0.87, "hydrogen_bonds_accepted": 1, "angle_from_the_leaving_atom": 127}, {"atoms": "Ga6–Cl8", "group": "Cl", "length_ang": 2.289, "bond_order": 0.72, "charge": -0.5, "hydrogen_bonds_accepted": 0, "angle_from_the_leaving_atom": 97}, {"atoms": "Ga6–Cl9", "group": "Cl", "length_ang": 2.232, "bond_order": 0.8, "charge": -0.44, "hydrogen_bonds_accepted": 0, "angle_from_the_leaving_atom": 109}, {"atoms": "Ga6–F10", "group": "F", "length_ang": 2.462, "bond_order": 0.16, "charge": -0.62, "hydrogen_bonds_accepted": 2, "angle_from_the_leaving_atom": 82}]}, {"point": "intermediate 1", "what": "an intermediate with the bond whole, and a new group other than water on the metal", "molecules": "Ga₂H₆NO₃Cl₂F + 4 H₂O", "free_energy_at_25_C_kJ_per_mol": {"ωB97M-V": -16.1, "PBE0-D3(BJ)": -19.7, "r²SCAN-D4": -21.9, "LC-ωPBE-D3(BJ)": -13.5, "ωB97M-V in C-PCM": -17.8}, "energy_without_thermal_terms_by_ωB97M-V_kJ_per_mol": -80.5, "centre": "Ga6", "centre's_charge": 1.1, "centre's_neighbours": [{"atoms": "Ga6–N5", "group": "NH₂(Ga), which leaves", "length_ang": 1.951, "bond_order": 0.56, "charge": -0.95, "hydrogen_bonds_accepted": 0}, {"atoms": "Ga6–Cl8", "group": "Cl", "length_ang": 2.212, "bond_order": 0.81, "charge": -0.41, "hydrogen_bonds_accepted": 1, "angle_from_the_leaving_atom": 111}, {"atoms": "Ga6–Cl9", "group": "Cl", "length_ang": 2.203, "bond_order": 0.85, "charge": -0.41, "hydrogen_bonds_accepted": 0, "angle_from_the_leaving_atom": 111}, {"atoms": "Ga6–F10", "group": "F", "length_ang": 1.829, "bond_order": 0.53, "charge": -0.6, "hydrogen_bonds_accepted": 1, "angle_from_the_leaving_atom": 109}]}, {"point": "saddle 2", "what": "Between the two ends of its descents, Ga6–N5 breaks.", "unstable_mode_per_cm": "68i", "that_mode_mostly_changes": ["N5–Ga6"], "free_energy_at_25_C_kJ_per_mol": {"ωB97M-V": 40.8, "PBE0-D3(BJ)": 44.5, "r²SCAN-D4": 36.3, "LC-ωPBE-D3(BJ)": 52.0, "ωB97M-V in C-PCM": 24.9}, "energy_without_thermal_terms_by_ωB97M-V_kJ_per_mol": -23.4, "centre": "Ga6", "centre's_charge": 1.09, "centre's_neighbours": [{"atoms": "Ga6–N5", "group": "NH₂(Ga), which leaves", "length_ang": 3.152, "bond_order": 0.08, "charge": -0.98, "hydrogen_bonds_accepted": 0}, {"atoms": "Ga6–O7", "group": "OH", "length_ang": 1.853, "bond_order": 0.62, "charge": -0.86, "hydrogen_bonds_accepted": 1, "angle_from_the_leaving_atom": 73}, {"atoms": "Ga6–Cl8", "group": "Cl", "length_ang": 2.245, "bond_order": 0.78, "charge": -0.46, "hydrogen_bonds_accepted": 0, "angle_from_the_leaving_atom": 175}, {"atoms": "Ga6–Cl9", "group": "Cl", "length_ang": 2.205, "bond_order": 0.82, "charge": -0.43, "hydrogen_bonds_accepted": 0, "angle_from_the_leaving_atom": 78}, {"atoms": "Ga6–F10", "group": "F", "length_ang": 1.845, "bond_order": 0.5, "charge": -0.59, "hydrogen_bonds_accepted": 1, "angle_from_the_leaving_atom": 75}]}, {"point": "the products' complex", "molecules": "GaH₇NO₃⁺ + GaHOCl₂F⁻ + 3 H₂O", "free_energy_at_25_C_kJ_per_mol": {"ωB97M-V": -36.2, "PBE0-D3(BJ)": -38.2, "r²SCAN-D4": -44.7, "LC-ωPBE-D3(BJ)": -33.9, "ωB97M-V in C-PCM": -42.6}, "energy_without_thermal_terms_by_ωB97M-V_kJ_per_mol": -97.6, "centre": "Ga6", "centre's_charge": 1.09, "centre's_neighbours": [{"atoms": "Ga6–N5", "group": "NH₃(Ga), which leaves", "length_ang": 3.888, "bond_order": 0, "charge": -0.79, "hydrogen_bonds_accepted": 0}, {"atoms": "Ga6–O7", "group": "OH", "length_ang": 1.843, "bond_order": 0.63, "charge": -0.87, "hydrogen_bonds_accepted": 1}, {"atoms": "Ga6–Cl8", "group": "Cl", "length_ang": 2.21, "bond_order": 0.83, "charge": -0.43, "hydrogen_bonds_accepted": 0}, {"atoms": "Ga6–Cl9", "group": "Cl", "length_ang": 2.207, "bond_order": 0.82, "charge": -0.43, "hydrogen_bonds_accepted": 0}, {"atoms": "Ga6–F10", "group": "F", "length_ang": 1.843, "bond_order": 0.51, "charge": -0.62, "hydrogen_bonds_accepted": 1}]}], "barrier": {"at_25_C_kJ_per_mol": {"ωB97M-V": 56.9, "PBE0-D3(BJ)": 64.2, "r²SCAN-D4": 58.2, "LC-ωPBE-D3(BJ)": 65.5, "ωB97M-V in C-PCM": 42.7}, "range_over_the_methods_kJ_per_mol": 22.8, "that_range_as_percent_of_ωB97M-V's_barrier": 40, "by_ωB97M-V_it_runs": "from intermediate 1 to saddle 2", "its_parts_by_ωB97M-V_kJ_per_mol": {"energy_in_a_vacuum": 47.7, "the_continuum": 9.4, "zero_point_energy": -4.4, "thermal_enthalpy": -2.5, "minus_T_times_entropy": 6.7}, "the_same_rise_by_the_structures'_B3LYP-D4_kJ_per_mol": 62.5}, "rates": [{"celsius": 25, "barrier_by_ωB97M-V_kJ_per_mol": 56.9, "log10_of_the_rate_per_second_with_1_mol_per_L_of_etchant": {"ωB97M-V": 2.8, "PBE0-D3(BJ)": 1.5, "r²SCAN-D4": 2.6, "LC-ωPBE-D3(BJ)": 1.3, "ωB97M-V in C-PCM": 5.3}}, {"celsius": 80, "barrier_by_ωB97M-V_kJ_per_mol": 57.8, "log10_of_the_rate_per_second_with_1_mol_per_L_of_etchant": {"ωB97M-V": 4.3, "PBE0-D3(BJ)": 3.2, "r²SCAN-D4": 4.1, "LC-ωPBE-D3(BJ)": 3.0, "ωB97M-V in C-PCM": 6.4}}], "net_reaction": {"about": "That bond's reaction with the neutral reagent, between separate molecules in the continuum with no explicit water, each at 1 mol/L but for water, which is pure. The form of [OH][Ga]([OH])(<-[OH2])[NH][Ga](<-[OH2])([Cl])[Cl] that is used has NH₂(Ga)(Ga) and OH(Ga) in place of the named form's NH(Ga)(Ga) and OH₂(Ga), since none was found that is clearly lower by ωB97M-V. The form of [NH2][Ga]([OH])([OH])<-[OH2] that is used has NH₃(Ga) and OH(Ga) in place of the named form's NH₂(Ga) and OH₂(Ga), since none was found that is clearly lower by ωB97M-V. Against eight measured equilibria, ωB97M-V's net reactions are 28 kJ/mol (109%) too favourable for the four in which HF replaces a borate's OH, and 6 (47%) off on average for the rest. Against the NBS tables (Wagman et al., J. Phys. Chem. Ref. Data 11, Suppl. 2, 1982), ωB97M-V in SMD hydrates a lone HF 14 kJ/mol (43%) too weakly, and a water 4 kJ/mol (16%) too strongly, which by itself makes the side with HF too high.", "smiles": "F + [OH][Ga]([OH])(<-[OH2])[NH][Ga](<-[OH2])([Cl])[Cl] >> [NH2][Ga]([OH])([OH])<-[OH2] + [OH2]->[Ga]([F])([Cl])[Cl]", "free_energy_at_25_C_kJ_per_mol": {"ωB97M-V": -36.0, "PBE0-D3(BJ)": -27.5, "r²SCAN-D4": -35.8, "LC-ωPBE-D3(BJ)": -31.9, "CCSD(T)": -33.9, "ωB97M-V in C-PCM": -27.8}, "energy_without_thermal_terms_by_ωB97M-V_kJ_per_mol": -17.2}, "starts_in_the_search": 11723, "series": ["MCl₂(H₂O)–NHM(OH)₂(H₂O), in which what changes is the element M", "GaCl₂(H₂O)–NHGa(OH)₂(H₂O) with each etchant"], "structures_ang": {"the separate cluster": ["O -0.806 2.817 0.731", "Ga -0.280 1.371 -0.249", "O -0.263 1.582 -2.064", "O 1.573 0.936 0.286", "N -1.221 -0.248 0.352", "Ga -0.305 -1.973 0.116", "O 1.441 -1.564 0.618", "Cl -1.197 -3.506 1.437", "Cl -0.451 -2.572 -2.010", "H -0.575 3.653 0.298", "H -0.007 0.766 -2.522", "H -2.130 -0.288 -0.125", "H 1.878 1.396 1.087", "H -1.442 -0.135 1.349", "H 2.116 -2.152 0.248", "H 1.670 -0.081 0.448"], "the reactants' complex": ["O -0.447 2.228 -0.287", "Ga 0.630 0.605 0.508", "O 2.186 1.406 -0.217", "O 0.053 0.954 2.221", "N -0.389 -0.620 -0.656", "Ga -2.176 -1.139 -0.028", "O -2.045 -1.976 1.615", "Cl -3.049 -2.581 -1.462", "Cl -3.426 0.705 0.093", "F 2.376 1.739 -2.543", "O -0.201 2.303 -2.913", "O 1.788 -0.982 1.190", "O 0.377 -3.124 1.657", "H 2.292 1.577 -1.461", "H 0.532 -3.544 2.517", "H 2.993 0.956 0.078", "H -0.497 1.750 2.258", "H -0.482 -0.184 -1.581", "H -2.006 -1.331 2.339", "H -0.405 2.284 -1.292", "H -1.395 2.179 -0.071", "H 2.320 -0.758 1.971", "H 0.758 2.068 -2.935", "H -0.658 1.550 -3.320", "H 1.276 -1.825 1.427", "H -0.551 -2.758 1.697", "H 0.147 -1.481 -0.807"], "saddle 1": ["O -3.192 0.278 0.840", "Ga -1.401 0.225 0.441", "O -1.874 -1.098 -1.041", "O -0.556 1.458 -0.828", "N 0.042 -0.928 1.092", "Ga 1.638 -1.334 -0.018", "O 1.887 -0.918 -1.809", "Cl 1.250 -3.576 -0.275", "Cl 3.459 -1.224 1.267", "F 1.753 1.123 -0.122", "O 1.566 1.994 2.295", "O -0.997 1.625 1.934", "O -0.381 -1.015 -3.145", "H -3.369 0.828 1.617", "H -2.809 -1.053 -1.299", "H 0.466 1.411 -0.610", "H -0.663 1.198 -1.759", "H 0.388 -0.547 1.979", "H 2.111 0.027 -1.830", "H 1.936 1.343 2.910", "H -0.408 -1.814 -3.692", "H -1.324 -1.094 -1.898", "H 1.774 1.648 1.383", "H -1.428 2.485 1.800", "H -0.024 1.816 2.135", "H -0.366 -1.839 1.328", "H 0.518 -1.019 -2.694"], "intermediate 1": ["O -1.247 -0.238 -0.490", "Ga -0.105 -0.552 1.018", "O 0.393 -2.307 0.838", "O -0.985 0.008 2.536", "N 1.411 0.698 0.861", "Ga 2.313 1.002 -0.842", "O -1.699 2.313 -0.606", "Cl 1.333 2.619 -1.991", "Cl 4.453 1.415 -0.527", "F 2.202 -0.516 -1.856", "O -1.628 2.607 2.092", "O -0.277 -1.342 -2.605", "O -0.253 -3.764 -1.328", "H -0.873 2.662 -0.983", "H 0.649 -2.723 1.674", "H -1.400 1.670 2.332", "H -1.755 -0.540 2.749", "H 2.121 0.391 1.537", "H -1.649 2.519 0.365", "H -1.461 0.748 -0.615", "H -0.904 -0.629 -1.371", "H -0.900 3.144 2.440", "H -1.133 -4.151 -1.205", "H -0.300 -2.276 -2.277", "H 0.656 -1.067 -2.482", "H -0.049 -3.301 -0.473", "H 1.087 1.609 1.210"], "saddle 2": ["O -0.319 -0.626 -1.439", "Ga 1.029 -0.882 -0.068", "O 2.491 -0.124 -0.893", "O 0.538 0.296 1.385", "N 0.622 -2.549 0.630", "Ga -2.383 -2.161 1.499", "O -1.385 -0.968 2.506", "Cl -4.526 -1.717 1.999", "Cl -2.071 -4.312 1.866", "F -2.348 -1.785 -0.307", "O -0.530 1.747 -2.460", "O 0.327 2.833 0.771", "O 1.886 2.425 -1.429", "H -0.451 0.298 -1.843", "H 3.314 -0.281 -0.406", "H 0.385 1.271 1.175", "H -0.265 -0.102 1.873", "H 0.693 -3.331 -0.021", "H -1.956 -0.445 3.090", "H 1.129 -2.800 1.479", "H 2.239 1.508 -1.251", "H -0.558 1.720 -3.428", "H 0.361 2.109 -2.227", "H 0.903 2.834 -0.033", "H -0.555 3.078 0.452", "H 2.613 2.946 -1.801", "H -1.186 -0.985 -1.115"], "the products' complex": ["O 0.975 -0.280 -0.675", "Ga 0.703 0.185 1.153", "O 1.231 1.940 1.225", "O 1.493 -1.061 2.249", "N -1.235 -0.043 1.488", "Ga -2.071 1.223 -2.091", "O -0.235 1.317 -2.217", "Cl -3.111 2.687 -3.380", "Cl -2.721 -0.851 -2.474", "F -2.561 1.623 -0.360", "O 0.398 -3.435 1.538", "O 0.695 3.519 -0.897", "O 0.444 -2.795 -1.094", "H 0.776 -1.250 -0.896", "H 1.106 2.337 2.100", "H 2.461 -1.036 2.207", "H 0.948 -4.180 1.822", "H -1.483 0.188 2.455", "H 0.472 0.337 -1.346", "H 0.861 -2.621 1.869", "H -1.793 0.565 0.862", "H 0.100 2.177 -1.855", "H -1.528 -1.012 1.324", "H 0.925 2.990 -0.088", "H 1.538 3.876 -1.216", "H 1.166 -3.260 -1.543", "H 0.446 -3.139 -0.161"]}, "run_times": ["search by a learned potential (OrbMol-v2) plus a model of solvation (27 atoms): 636 s on 32 vCPUs (AMD EPYC).", "convergence of saddles, with the descents to their ends, by B3LYP-D4 in C-PCM water, in PySCF, 3 runs (27 atoms): 735 to 1,302 s each on 16 vCPUs (AMD EPYC, Intel Xeon).", "relaxation of the lowest candidates by B3LYP-D4 in C-PCM water, in PySCF, 5 runs (27 atoms): 127 to 815 s each on 16 vCPUs (AMD EPYC, Intel Xeon).", "search by a learned potential (OrbMol-v2) plus a model of solvation, 11 runs (11 to 27 atoms): 32 to 1,231 s each on 16 vCPUs (AMD EPYC, Intel Xeon).", "vibrations by B3LYP-D4 in C-PCM water, in PySCF, 7 runs (27 atoms): 717 to 1,338 s each on 32 vCPUs (AMD EPYC, Intel Xeon).", "def2-TZVPD single points in PySCF, in four functionals in SMD water, and in ωB97M-V also in C-PCM and a vacuum, 8 runs (27 atoms): 689 to 984 s each on 8 vCPUs (AMD EPYC, Intel Xeon).", "relaxation of the lowest candidates by B3LYP-D4 in C-PCM water, in PySCF (16 atoms): 287 s on 8 vCPUs (AMD EPYC).", "vibrations by B3LYP-D4 in C-PCM water, in PySCF (16 atoms): 391 s on 16 vCPUs (AMD EPYC).", "relaxation of the lowest candidates by B3LYP-D4 in C-PCM water, in PySCF, 8 runs (2 to 11 atoms): 12 to 157 s each on 4 vCPUs (AMD EPYC, Intel Xeon).", "vibrations by B3LYP-D4 in C-PCM water, in PySCF, 5 runs (2 to 11 atoms): 7 to 186 s each on 4 vCPUs (AMD EPYC, Intel Xeon).", "def2-TZVPD single points in PySCF, in four functionals in SMD water, and in ωB97M-V also in C-PCM and a vacuum, 6 runs (2 to 16 atoms): 11 to 517 s each on 4 vCPUs (AMD EPYC, Intel Xeon).", "search by a learned potential (OrbMol-v2) plus a model of solvation, 2 runs (2 to 7 atoms): 11 to 201 s each on 4 vCPUs (AMD EPYC)."]}